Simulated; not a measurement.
{"formula": "SrAcGa3", "space_group": "Cmcm", "property": "orbital make-up of the electronic states", "method": {"name": "r²SCAN, with Löwdin's projections of the states", "program": "our DFT code", "known_error": "In our tests on 61 crystals, our DFT code and VASP agreed within 0.05 eV on a centre and 1 point on a share nine times in ten, but another choice of orbitals often changes a share by 10 to 60% of itself, and typically moves a centre by 0.1 eV, or by 0.3 for an early metal's d and 0.7 for a metal's p."}, "notes": ["Our DFT code projects the states on free atoms' orbitals, made orthogonal by Löwdin's method, and our own script averages over energy, so counts and shares are approximate.", "A shell's centre is the mean energy of the middle 80% of its filled states, over all its element's atoms, and its marks are the means around their 10% and 90% points. Its count includes its share of the bonds, so a formally empty shell has one too.", "Energies are from the Fermi level, and states are counted down to −12 eV, or −17 for Ac 6d, Ga 4s and Ga 4p. A shell may have gaps between its marks, so its centre is a mean and needn't be a level. Weight in a distant band can pull a mark far out, and the centre too.", "Densities of states are of both spins, and are converged to about 5%, except beside narrow peaks and in dips. Those at the Fermi level are averaged over about 0.1 eV, so beside a steep edge they take in its tail.", "The rest of the states lies in shells that aren't named, such as most elements' outer s, or in no orbital, as between the atoms. Most metals' empty p shells aren't projected on, so their neighbours' counts and shares take in part of that weight.", "The empty d shell of Sr is projected on for the shares, and not for the counts.", "The d shells of Sr and Ac are wide enough to take in part of the neighbours' states, so their weight in the filled states and at the Fermi level can be too high.", "The f shell of Ac is empty in the free atom, so its count is mixed in from other states, and its weight in the filled states and at the Fermi level depends much on the projection.", "The values leave out spin–orbit coupling."], "structure": {"cell": {"a": 4.695, "b": 27.298, "c": 4.382}, "sites": [["Sr", "4c", 0, 0.2022, 0.25], ["Ac", "4c", 0, 0.9305, 0.25], ["Ga", "4c", 0, 0.3343, 0.25], ["Ga", "4c", 0, 0.5235, 0.25], ["Ga", "4c", 0, 0.6162, 0.25]], "relaxed_in": "r²SCAN", "starting_structure": "a calculated one from the Alexandria database"}, "values": {"filled_shells": {"Ac 6d": {"electrons_per_atom": 2.0, "centre_eV": -2.12, "lower_mark_eV": -7.1, "upper_mark_eV": -0.2}, "Ac 5f": {"electrons_per_atom": 0.3, "centre_eV": -2.81, "lower_mark_eV": -6.7, "upper_mark_eV": -0.4}, "Ga 4s": {"electrons_per_atom": 1.1, "centre_eV": -6.18, "lower_mark_eV": -8.2, "upper_mark_eV": -2.8}, "Ga 4p": {"electrons_per_atom": 2.4, "centre_eV": -1.98, "lower_mark_eV": -6.9, "upper_mark_eV": -0.4}}, "states_at_the_fermi_level_per_eV_per_atom": 0.54, "mean_states_per_eV_per_atom_in_ranges_from_the_fermi_level": {"−1.5 to 0 eV": 0.73, "−0.3 to 0 eV": 0.65, "0 to 0.3 eV": 0.48, "0 to 1.5 eV": 0.44}, "shares_at_the_fermi_level_percent": {"Ga 4p": 43, "Ac 6d": 31, "Sr 4d": 19, "Ac 5f": 3, "Ga 4s": 1, "the rest": 3}, "states_at_the_fermi_level_per_eV_per_atom_of_its_element": {"Sr 4d": 0.51, "Ac 6d": 0.85, "Ac 5f": 0.076, "Ga 4s": 0.01, "Ga 4p": 0.38}}, "ground_state": {"method": "r²SCAN", "program": "our DFT code", "energy_above_hull_meV_per_atom": 4, "magnetic_order": "none"}, "notes_on_the_results": {"notes": ["Within 1.5 eV of the Fermi level the density of states, per eV and atom and averaged over about 0.1 eV, is highest (1.07) at −0.70 eV. It stays above half of that from −1.23 to +0.03 eV. Within 1.5 eV of the Fermi level it is lowest (0.29) at +0.75 eV."]}, "run_times": {"this_property": ["Our DFT code, r²SCAN single point with density of states, 2 runs (10 atoms, 8×8×8 k-mesh, 2,940-point k-mesh for the density of states): 1.9 to 2.0 min each on 16 vCPUs (Intel Xeon).", "Of these, the runs added for the analysis of the shells (methods run: r²SCAN) used 30 vCPU-minutes.", "Of these, the runs added for the analysis of the Fermi level (methods run: r²SCAN) used 31 vCPU-minutes.", "A calculation may also rest on runs that weren't added for it."]}}